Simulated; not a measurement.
{"property": "core-level binding energies and their shifts (XPS)", "surface": "hydroxylated monoclinic HfO₂(001), with 7.6 bridging OH per nm²", "species": "MoF6 (molybdenum hexafluoride), after a reaction on the surface. It is split into F5MoO (with O from the slab, bonded to the surface's Hf) and F (bonded to the surface's Hf). Within the adsorbate 1 Mo–F bond opened. Within the slab 2 Hf–O bonds opened.", "structure_from": "r²SCAN+rVV10 in our DFT code relaxed it, after a search with a learned potential. That search was for the whole adsorbate and met this product on the way, so other products may lie lower, and the barrier to it wasn't calculated. In that functional it lies at -2.99 eV from the clean slab and the free adsorbate.", "series": ["Core levels of the products of the adsorption of compounds of Mo on hydroxylated monoclinic HfO₂(001), with 7.6 bridging OH per nm², changing the ligands", "Core levels of the products of the adsorption of the compounds MF6 on hydroxylated monoclinic HfO₂(001), with 7.6 bridging OH per nm², changing the central atom M", "Core levels of the products of the adsorption of MoF6 on hydroxylated HfO₂, changing its form and face", "Core levels of the products of the adsorption of MoF6 on monoclinic HfO₂(001), changing how the surface is ended"], "slab": "The slab was cut from the bulk crystal, with 4 trilayers, of which the lowest is held. Water was split on it, at places that were sought with the learned potential PET-MAD and ranked in r²SCAN+rVV10. Its back has the same ending, which is held too. Here its cell has 16 H, 72 O, 32 Hf, Mo and 6 F in all, on 1.06 nm², which makes 0.95 of the added species per nm².", "definition": "A binding energy is the energy that takes one electron out of that atom's core shell, with the other electrons relaxed and the nuclei held, as in the main line of an X-ray photoelectron spectrum (XPS). It counts from the clean face's vacuum level, with the substrate's own lines held where they are on the clean face, as spectra are aligned in practice. A measured spectrum counts from the sample's Fermi level, and so lies several eV lower, so it's the distances between the lines here, the substrate's included, that compare with one. A shift is this line less the other, so that a positive one is a higher binding energy. Its initial-state part is the change in the depth of the shell's Kohn–Sham level without a hole, and its final-state part is the rest, which is negative where the hole is better screened. Satellites, multiplets and vibrations are left out.", "method": "Plane-wave PAW DFT in VASP 6.6.1, in r²SCAN, HSE06 and PBEsol, all on that one structure, with a cutoff of 450 eV, real-space projectors, Gaussian smearing of 0.05 eV, the Γ point, and the Coulomb kernel cut off across the vacuum. The PAW files are H, O, Hf_sv_GW, Mo_sv and F. Each energy is the difference of two self-consistent total energies, with and without the hole (ΔSCF). The hole is spherical and has no spin, and the rest of the core is frozen. The runs have no spin. The electron leaves the slab. Our own classical correction turns the thin slab, with a hole in every cell, into a thick solid with one hole. It treats the hole as a charge in a layered dielectric (after Komsa and Pasquarello, Phys. Rev. Lett. 110, 095505, 2013), whose permittivity is the slab's own answer to a field in r²SCAN. With a hole the bands' fillings are held, with few or no empty bands, so VASP's warnings of too few bands and of their order are expected. The energy is minimised until a step gains under 3 meV, or for at most 16 steps (twice, if those still gain over 30), in PBEsol from the ground state's orbitals, and then in each other functional from the last one's. That aims at the state which grows out of the ground state, though where the hole pulls an empty level down, electrons can drift into it. Charges are Bader's, from critic2, and count the hole's own. They're only a rough guide to a shift, since a hole makes its atom's basin swell, and the border between two atoms of one element moves easily. So a species' gain of Bader electrons overstates what the hole draws from the slab, most of all where its atom is bonded to the surface. A bond here is a distance within about 0.4 Å of the sum of two covalent radii.", "scale": "", "known_errors": "Our lab check was on OH, water and small molecules on oxides, half of them on TiO₂. r²SCAN missed 14 measured shifts between two lines of one element in one sample by 0.30 eV on average, or 11% of their mean size (HSE06 by 0.31 eV and PBEsol by 0.29 eV), and by 1.1 at most, and had the right sign in 14 of the 14 of 0.2 eV or more. It missed 4 distances between lines of unlike elements by 0.34 eV on average, or 0.16% (HSE06 by 0.26 eV and PBEsol by 0.53 eV), and by 0.5 at most. That met our own marks. It had no case like this one, with such a species on this sort of substrate, so these values' errors may be larger. A transition metal's own line in a compound is less sure: r²SCAN missed 6 measured shifts of Ti, Cr, Fe and Co between gases by 0.45 eV on average, or 18% (HSE06 by 0.30 eV). The scale of Mo and Hf is set in a metallic crystal, and carries over to other materials less well. On such scales r²SCAN's binding energies of gases were off from measurements by -0.1 to +0.1 eV for Sn, -1.2 to -0.3 eV for Ti, -1.1 to -0.3 eV for Cr, +0.3 to +0.4 eV for Fe and +0.2 to +0.9 eV for Co (at most 0.3%), and no other element was tested. A distance between such a line and another element's has that error too, and shifts between like compounds should be surer. On the molecules by which we chose the PAW files, r²SCAN's shifts differed on average from those of all-electron PySCF, whose whole core relaxes, by 0.17 eV for Mo (3%; 4 molecules; 0.04 eV in the final-state part alone), 0.03 eV for F (3%; 8 molecules; 0.01 eV in the final-state part alone), 0.04 eV for Hf (2%; 3 molecules; 0.25 eV in the final-state part alone) and 0.03 eV for O (2%; 8 molecules; 0.05 eV in the final-state part alone). In tests on a few insulators and semiconductors, a line moved by 0.03 eV on average and 0.16 at most with the holes twice as far apart, at the same coverage (21 holes, in PBEsol); by 0.03 eV on average and 0.10 at most with a thicker slab (9 holes, in PBEsol); by 0.01 eV on average and 0.08 at most with a finer k-mesh (15 holes, in PBEsol); by 0.03 eV on average and 0.13 at most with a cutoff of 600 eV and exact projectors (9 holes, in r²SCAN). Between our thin slabs of one compound, the distance of the substrate's own lines from each other varies by up to about 0.4 eV (0.7 in SrTiO₃). No shift of a surface species from a free molecule was checked against measurements, and such a one also has the error of the face's vacuum level. The lines are for this coverage, and include the field of the species in the other cells. In three PBEsol tests outside metals, a quarter of the coverage moved a line by 0.14 to 0.37 eV, or 14 to 27% of the species' change to the vacuum level. A line also depends on its structure: bonds 0.02 Å shorter moved one molecule's Hf 4f by 0.22 eV.", "substrate": {"about": "Its own lines are of a hole on one atom near the clean slab's middle, which is only 5 Å under its outermost atoms, moved by their initial-state shifts to the mean of that element's atoms there.", "binding_energy_eV": {"Hf 4f7/2": {"r²SCAN": 21.39, "HSE06": 21.39, "PBEsol": 21.0}, "O 1s": {"r²SCAN": 535.3, "HSE06": 535.31, "PBEsol": 535.4}}, "standard_deviation_of_those_atoms'_levels_in_r²SCAN_eV": {"Hf": 0.03, "O": 0.16}, "electronic_permittivity_in_the_slab's_middle_in_r²SCAN": 4.3, "change_of_the_vacuum_level_from_the_clean_face's_in_r²SCAN_eV": 0.58}, "lines": [{"line": "Mo 3d5/2", "atom": "Mo1", "which_is": "Mo in F5Mo, bonded to 5 F, and to O of the surface", "atoms_like_it_with_itself": 1, "bond_lengths_ang": {"F": [1.85, 1.85, 1.88, 1.88, 2.15], "surface O": [1.66]}, "height_over_the_clean_face's_outermost_heavy_atom_ang": 2.8, "binding_energy_eV": {"r²SCAN": null, "HSE06": null, "PBEsol": null}}, {"line": "F 1s", "atom": "F2", "which_is": "F, bonded to 2 Hf of the surface", "atoms_like_it_with_itself": 1, "bond_lengths_ang": {"surface Hf": [2.06, 2.16]}, "height_over_the_clean_face's_outermost_heavy_atom_ang": -0.2, "binding_energy_eV": {"r²SCAN": 690.61, "HSE06": 690.56, "PBEsol": 690.52}, "shifts": [{"from": "free MoF6's F bonded to Mo", "eV": {"r²SCAN": -2.54, "HSE06": -2.65, "PBEsol": -2.57}, "initial-state_part_in_r²SCAN_eV": -1.62, "final-state_part_in_r²SCAN_eV": -0.92}], "in_r²SCAN": {"bader_charge_without_and_with_the_hole_e": [-0.74, -0.01], "species'_gain_of_bader_electrons_with_the_hole": 0.34, "correction_for_the_hole's_images_already_included_eV": 3.12}}, {"line": "F 1s", "atom": "F3", "which_is": "F in F5Mo, bonded to Mo, and to Hf of the surface", "atoms_like_it_with_itself": 1, "bond_lengths_ang": {"Mo": [2.15], "surface Hf": [2.09]}, "height_over_the_clean_face's_outermost_heavy_atom_ang": 0.8, "binding_energy_eV": {"r²SCAN": 689.93, "HSE06": 689.91, "PBEsol": 689.87}, "shifts": [{"from": "free MoF6's F bonded to Mo", "eV": {"r²SCAN": -3.22, "HSE06": -3.3, "PBEsol": -3.22}, "initial-state_part_in_r²SCAN_eV": -2.46, "final-state_part_in_r²SCAN_eV": -0.76}], "in_r²SCAN": {"bader_charge_without_and_with_the_hole_e": [-0.77, -0.02], "species'_gain_of_bader_electrons_with_the_hole": 0.32, "correction_for_the_hole's_images_already_included_eV": 3.38}}, {"line": "F 1s", "atom": "F4", "which_is": "F in F5Mo, bonded to Mo", "atoms_like_it_with_itself": 4, "bond_lengths_ang": {"Mo": [1.88]}, "hydrogen_bonds": ["accepted from O, 1.86 Å from the H"], "height_over_the_clean_face's_outermost_heavy_atom_ang": 2.4, "binding_energy_eV": {"r²SCAN": 690.67, "HSE06": 690.7, "PBEsol": 690.64}, "shifts": [{"from": "free MoF6's F bonded to Mo", "eV": {"r²SCAN": -2.47, "HSE06": -2.51, "PBEsol": -2.45}, "initial-state_part_in_r²SCAN_eV": -1.61, "final-state_part_in_r²SCAN_eV": -0.86}], "in_r²SCAN": {"bader_charge_without_and_with_the_hole_e": [-0.62, 0.04], "species'_gain_of_bader_electrons_with_the_hole": 0.23, "range_of_the_like_atoms'_initial-state_shifts_from_this_one_eV": [-0.05, 0.05], "correction_for_the_hole's_images_already_included_eV": 3.67}}, {"line": "Hf 4f7/2", "atom": "Hf5", "which_is": "surface Hf bonded to 6 O, and to F of the species", "atoms_like_it_with_itself": 1, "bond_lengths_ang": {"O": [2.0, 2.08, 2.13, 2.14, 2.21, 2.27], "species F": [2.09]}, "height_over_the_clean_face's_outermost_heavy_atom_ang": -1.1, "binding_energy_eV": {"r²SCAN": 21.4, "HSE06": 21.41, "PBEsol": 21.01}, "shifts": [{"from": "the substrate's own line", "eV": {"r²SCAN": 0.01, "HSE06": 0.02, "PBEsol": 0.01}, "initial-state_part_in_r²SCAN_eV": -0.24, "final-state_part_in_r²SCAN_eV": 0.25}], "in_r²SCAN": {"bader_charge_without_and_with_the_hole_e": [2.68, 2.85], "correction_for_the_hole's_images_already_included_eV": 3.06}}, {"line": "Hf 4f7/2", "atom": "Hf6", "which_is": "surface Hf bonded to 6 O, and to F of the species", "atoms_like_it_with_itself": 1, "bond_lengths_ang": {"O": [2.01, 2.11, 2.13, 2.14, 2.18, 2.25], "species F": [2.16]}, "height_over_the_clean_face's_outermost_heavy_atom_ang": -1.5, "binding_energy_eV": {"r²SCAN": 21.95, "HSE06": 21.99, "PBEsol": 21.53}, "shifts": [{"from": "the substrate's own line", "eV": {"r²SCAN": 0.56, "HSE06": 0.6, "PBEsol": 0.52}, "initial-state_part_in_r²SCAN_eV": 0.36, "final-state_part_in_r²SCAN_eV": 0.2}], "in_r²SCAN": {"bader_charge_without_and_with_the_hole_e": [2.68, 2.84], "correction_for_the_hole's_images_already_included_eV": 2.99}}, {"line": "O 1s", "atom": "O7", "which_is": "surface O bonded to Mo of the species", "atoms_like_it_with_itself": 1, "bond_lengths_ang": {"species Mo": [1.66]}, "height_over_the_clean_face's_outermost_heavy_atom_ang": 4.3, "rerun": "So r²SCAN and HSE06 were run again from r²SCAN's own ground state, which stops sooner, with less of that transfer, and those are the values here. Where a transfer is real, the first value may be the better one. PBEsol's correction for the images takes the new dipole too. At first r²SCAN gave 537.22 eV.", "doubt": "Its energy was slow to settle, probably as electrons drifted into a level that the hole pulls down. So every functional's value may include some or all of that transfer, and a measured line may be split, or lie higher. ", "binding_energy_eV": {"r²SCAN": 537.5, "HSE06": 537.76, "PBEsol": 537.41}, "shifts": [{"from": "the substrate's own line", "eV": {"r²SCAN": 2.2, "HSE06": 2.45, "PBEsol": 2.01}, "initial-state_part_in_r²SCAN_eV": 1.83, "final-state_part_in_r²SCAN_eV": 0.37}], "in_r²SCAN": {"bader_charge_without_and_with_the_hole_e": [-0.7, -0.43], "correction_for_the_hole's_images_already_included_eV": 3.67}}, {"line": "Hf 4f7/2", "atom": "Hf8", "which_is": "surface Hf bonded to 5 O, and to F of the species", "atoms_like_it_with_itself": 1, "bond_lengths_ang": {"O": [2.01, 2.04, 2.06, 2.1, 2.21], "species F": [2.06]}, "height_over_the_clean_face's_outermost_heavy_atom_ang": -1.2, "binding_energy_eV": {"r²SCAN": 22.03, "HSE06": 22.07, "PBEsol": 21.61}, "shifts": [{"from": "the substrate's own line", "eV": {"r²SCAN": 0.63, "HSE06": 0.69, "PBEsol": 0.61}, "initial-state_part_in_r²SCAN_eV": 0.35, "final-state_part_in_r²SCAN_eV": 0.28}], "in_r²SCAN": {"bader_charge_without_and_with_the_hole_e": [2.66, 2.81], "correction_for_the_hole's_images_already_included_eV": 3.01}}], "agreement_of_the_functionals": {"shifts_whose_sign_they_agree_on": 6, "shifts_whose_sign_they_disagree_on": 0, "other_shifts_within_0.1_eV_of_zero_in_one_or_more": 1, "their_mean_span": "0.12 eV, or 7% of the shifts' mean size"}, "clean_face's_top_atoms'_binding_energies_in_r²SCAN_eV": ["O bonded to H and 2 Hf, 0.0 Å deep: 536.45", "Hf bonded to 6 O, 1.2 Å deep: 21.38", "Hf bonded to 7 O, 1.5 Å deep: 21.54", "O bonded to 2 Hf, 0.3 Å deep: 534.67", "O bonded to 3 Hf, 1.7 Å deep: 535.20", "O bonded to 4 Hf, 2.8 Å deep: 535.68", "O bonded to H and 2 Hf, 0.7 Å deep: 536.60"], "structure": {"about": "In Å, with z along the outward normal. The atoms with lines are numbered, and the rest of the species and the slab's nearest atoms follow.", "cell_ang": [[10.179, 0.0, 0.0], [0.0, 10.368, 0.0], [0.0, 0.0, 26.0]], "atoms": ["Mo1 0.00 0.00 0.00", "F2 2.36 -0.23 -3.00", "F3 -0.49 -0.62 -2.00", "F4 -1.40 1.20 -0.34", "Hf5 -1.32 -1.22 -3.82", "Hf6 1.63 1.34 -4.30", "O7 0.38 0.47 1.55", "Hf8 3.79 -1.35 -3.98", "F 1.30 -1.30 -0.26", "F 1.10 1.20 -0.94", "F -1.25 -1.31 0.38", "H -1.91 1.87 -2.00", "O -2.95 -0.31 -3.10", "O 3.24 -2.74 -5.32", "O -0.07 0.28 -4.54", "O 4.94 0.26 -4.50", "O 5.57 -2.26 -3.48", "O 2.92 -2.81 -2.75", "O 0.87 2.04 -6.13", "O 0.52 2.95 -3.45", "O -2.13 -2.90 -2.79", "O -1.85 -2.71 -5.26", "H 0.94 -2.01 -2.76", "O 2.97 2.24 -2.89", "H 2.75 2.17 -1.96", "O 3.18 2.46 -5.35", "O 2.68 -0.23 -5.53", "O 0.56 -2.35 -3.58", "O -2.35 -0.19 -5.57", "H 6.22 -1.53 -3.21", "H 1.15 3.61 -3.09", "H 3.39 -3.41 -2.16", "H -2.24 -2.95 -1.84", "O -2.08 2.22 -2.88", "Hf -3.44 1.25 -4.23"]}, "run_times": ["the ground state of a slab in VASP, in PBEsol and then r²SCAN and then HSE06, with its answer to a field (127 atoms): 2,724 s on 16 vCPUs (AMD EPYC).", "a core hole of a slab in VASP, in PBEsol and then r²SCAN and then HSE06, 8 runs (127 atoms): 1,532 to 2,249 s each on 16 vCPUs (AMD EPYC, Intel Xeon).", "a core hole of a slab in VASP, in r²SCAN and then HSE06, 2 runs (127 atoms): 1,889 to 2,315 s each on 16 vCPUs (AMD EPYC, Intel Xeon)."]}